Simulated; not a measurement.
{"formula": "YAgW2O8", "space_group": "P-1", "property": "elastic stiffness", "method": {"name": "r²SCAN, from the stresses under strains of about 1% with the atoms relaxed, at 0 K", "program": "dft", "known_error": "In our tests of r²SCAN on semiconductors and insulators without moments, the bulk modulus was typically 6% from the measured one (167 crystals), and the shear modulus 4%, mostly too high (57)."}, "notes": ["The constants are the independent ones, in Voigt's notation, with x along a and y in the plane of a and b.", "The first three moduli are a polycrystal's, as Hill's means of Reuss's and Voigt's bounds, and they give the sound speeds and the Debye temperature. The hydrostatic bulk modulus is a single crystal's, in the limit of zero pressure. The minimum conductivity is Cahill's estimate of what vibrations alone would carry in the same solid fully disordered, at high temperature, and isn't the crystal's.", "An elastically stable crystal can still have unstable vibrations.", "The values leave out spin–orbit coupling.", "The remaining notes are on the crystal's structure and ground state.", "r²SCAN puts Cu's and Ag's filled d levels too high, so such a compound's gap is typically 0.8 to 1.5 eV too narrow, and can close."], "caution": "Some of these results are doubtful; see the notes after them.", "values": {"bulk_modulus_GPa": 92.4, "shear_modulus_GPa": 41.2, "young_modulus_GPa": 108, "poisson_ratio": 0.31, "elastically_stable": true, "elastic_constants_GPa": {"C11": 194, "C12": 57.4, "C13": 105, "C22": 116, "C23": 54.2, "C33": 229, "C44": 27.6, "C55": 61.7, "C66": 53.2, "C14": 2.4, "C15": -9.4, "C16": -33.7, "C24": 15.1, "C25": -22.4, "C26": -13.0, "C34": 8.8, "C35": -6.8, "C36": -4.8, "C45": 13.5, "C46": -15.6, "C56": -7.4}, "density_g_per_cm3": 7.45, "hydrostatic_bulk_modulus_GPa": 76.9, "bulk_modulus_bounds_GPa": [76.9, 108], "shear_modulus_bounds_GPa": [32.4, 50.0], "universal_anisotropy_index": 3.1, "bulk_over_shear_modulus": 2.24, "young_moduli_along_x_y_z_GPa": [112, 76.6, 159], "linear_compressibilities_along_x_y_z_per_TPa": [2.47, 8.92, 1.62], "longitudinal_sound_speed_km_per_s": 4.45, "transverse_sound_speed_km_per_s": 2.35, "mean_sound_speed_km_per_s": 2.63, "debye_temperature_K": 334, "minimum_lattice_thermal_conductivity_W_per_m_K": 0.93}, "structure": {"cell": {"a": 5.199, "b": 5.708, "c": 6.3, "alpha": 63.64, "beta": 68.54, "gamma": 87.55}, "sites": [["Ag", "1a", 0, 0, 0], ["Y", "1e", 0.5, 0.5, 0], ["W", "2i", 0.2609, 0.8208, 0.481], ["O", "2i", 0.1303, 0.1916, 0.3137], ["O", "2i", 0.2482, 0.7138, 0.2614], ["O", "2i", 0.2894, 0.5221, 0.7315], ["O", "2i", 0.3881, -0.0309, 0.7196]], "relaxed_in": "r²SCAN", "starting_structure": "a calculated one from the Materials Project"}, "ground_state": {"method": "r²SCAN", "program": "dft", "energy_above_hull_meV_per_atom": 51, "magnetic_order": "none"}, "notes_on_the_results": {"notes": ["The crystal is so anisotropic that its polycrystal's moduli are only a rough guide.", "The remaining notes are on the crystal's structure and ground state.", "The crystal lies 51 meV per atom above another structure of this formula, one from the Materials Project in space group C2/m."]}, "run_times": {"this_property": ["r²SCAN relaxation in a fixed cell for the elastic constants, 13 runs (12 atoms, 150 k-points): from 18 s (2 steps) to 47 s (5 steps) on 16 vCPUs (Intel Xeon), summing to 6.0 min."]}}